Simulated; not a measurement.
{"formula": "Li3DySb2", "space_group": "P-3m1", "property": "point defect", "of": {"defect": "Li on Dy's site"}, "method": {"name": "r²SCAN supercell at one k-point, searched from several starting structures in PBEsol, corrected for its size, and set against HSE06's band edges", "program": "VASP 6.6.1, with our DFT code for the band edges and the permittivity, and pydefect 0.10.1 for the correction", "known_error": "This sort of defect wasn't checked systematically, but donors' levels deeper than 0.1 eV were 0.4 eV from measured ones on average, and anion vacancies' 0.6 eV; formation energies were 0.5 eV off for Schottky and Frenkel pairs, nearly all in halides, and a like calculation of neutral oxygen vacancies was 0.8 eV off; those tests had no host whose gap r²SCAN closes."}, "notes": ["Charges from 0 to −2 were calculated, in a supercell of 54 atoms whose images lie 10.6 Å apart. There, at one mean-value k-point, away from Γ, VASP relaxed eight defect structures with PBEsol, and then, with r²SCAN, the best at each charge that the defect held. A relaxation stops, often at its first step in the second functional, once it is predicted to gain under 4 meV more in the first or 8 meV in the second, and that gain is counted. One that runs out of steps may have up to 50 meV left. The size correction (after Kumagai and Oba) uses a static permittivity of 24 to 28 by axis, from our DFT code's perturbation theory with r²SCAN. That functional gives this crystal next to no gap, so the permittivity is a rough one, from a coarse k-mesh that avoids the points of high symmetry.", "The remaining notes are on the crystal's structure and ground state.", "Dy is calculated as trivalent, with its 4f electrons held in the core, so their moment and levels are left out. Its PAW file is pslibrary's, regenerated with an added f projector that was set by agreement with VASP.", "The ground state's values with spin–orbit coupling are our DFT code's without it, plus the changes that VASP finds in r²SCAN, since our DFT code can't add it with our PAW files that hold 4f electrons in the core."], "caution": "Some of these results are doubtful; see the notes after them.", "structure": {"cell": {"a": 4.527, "c": 7.172}, "sites": [["Li", "1a", 0, 0, 0], ["Li", "2d", "1/3", "2/3", 0.1475], ["Dy", "1b", 0, 0, 0.5], ["Sb", "2d", "1/3", "2/3", 0.7479]], "relaxed_in": "r²SCAN", "starting_structure": "a calculated one from the Materials Project"}, "values": {"host_band_gap_eV": 0.12, "stable_charges": [0, -1, -2], "further_charges_may_be_stable": true, "transition_levels": [{"charges": "0/-1", "above_valence_band_eV": 0.01, "below_conduction_band_eV": 0.12, "kind": "shallow acceptor"}, {"charges": "-1/-2", "above_valence_band_eV": 0.02, "below_conduction_band_eV": 0.1, "kind": "shallow acceptor"}], "formation_energy_with_fermi_level_at_valence_band_top_eV": {"0": 0.29, "-1": 0.29, "-2": 0.32}, "formation_energy_with_fermi_level_in_mid_gap_eV": 0.19, "growth_for_these_energies": {"favours_the_defect": "most", "chemical_potentials_from_elements_at_0_K_eV": {"Li": -0.97, "Dy": -2.8}, "in_equilibrium_with": ["solid Li₂Sb from the Materials Project"]}, "opposite_growth": {"chemical_potentials_from_elements_at_0_K_eV": {"Li": -0.1, "Dy": -0.19}, "in_equilibrium_with": ["solid LiDySb (structure by analogy)"], "adds_to_formation_energy_eV": 1.74}}, "ground_state": {"method": "r²SCAN", "program": "our DFT code", "energy_above_hull_meV_per_atom": 0, "magnetic_order_without_4f_moments": "none"}, "notes_on_the_results": {"notes": ["Aligned by the mean electrostatic potential, HSE06's valence-band top lies 0.13 eV below r²SCAN's, and its conduction-band bottom 0.01 eV below r²SCAN's, whose gap is 0.01 eV with the supercell's settings. Since its bands meet or nearly do, r²SCAN's edges needn't be the same states as HSE06's, so whatever rests on them is rough. Spin–orbit coupling is left out, and may narrow that gap by up to a few tenths of an eV. The 4f electrons of Dy are held in the core, so any band edge, level or trapping that they would bring is left out. Unless it is said below, a deep level stays put while those edges move, so its depth changes by that edge's shift.", "The level (0/−1) is shallow: no deeper state of its hole was found by a search that began in PBEsol, and a hydrogen-like model with a calculated band mass of 0.23 free-electron masses binds it by under 0.01 eV. The level (−1/−2) is shallow: no deeper state of its hole was found by a search that began in PBEsol, and a hydrogen-like model with a calculated band mass of 0.23 free-electron masses binds it by roughly 0.02 eV.", "At a charge of −2, it has 6 Sb at 3.17 to 3.21 Å and 8 Li at 3.43 to 3.60 Å, where Dy had 6 Sb at 3.16 Å and 8 Li at 3.59 to 3.64 Å.", "No run was made at a positive charge, since the search stops where PBEsol shows no level of the defect's own for more holes, so such a state isn't ruled out.", "The level (−1/−2) lies so near the conduction-band bottom that the charge −2 may not be stable. With so narrow a gap in r²SCAN the bands are far from parabolic, so the band mass is rough, and so is a shallow level's depth. Only the nearest neighbours are listed, so longer bonds may be left out.", "The remaining notes are on the crystal's structure and ground state.", "The ground state's bands, in r²SCAN, touch or overlap only slightly, and that functional can close a real gap."]}, "run_times": {"this_property": ["Our DFT code, r²SCAN single point, 2 runs (6 atoms): 6 s (100 k-points) and 8 s (384 k-points) on 4 vCPUs (AMD EPYC).", "Our DFT code, HSE06 single point with band energies (6 atoms, 144 k-points, bands at 1 k-point): 38 s on 16 vCPUs (AMD EPYC).", "Our DFT code, r²SCAN single point with band energies (6 atoms, 196 k-points, bands at 4 k-points): 7 s on 4 vCPUs (AMD EPYC).", "Our DFT code, r²SCAN DFPT permittivity and Born charges with their ground state (6 atoms, 75 k-points): 1.8 min on 4 vCPUs (AMD EPYC).", "Our DFT code, r²SCAN DFPT Γ-point phonons with their ground state (6 atoms, 75 k-points): 4.2 min on 4 vCPUs (AMD EPYC).", "pydefect, finite-size charge corrections, 6 runs: 2 to 3 s each on 4 vCPUs (AMD EPYC), summing to 13 s.", "Its runs, timed or not, include those on the perfect crystal, and any on an element, but not those behind its hull of competing phases."]}}